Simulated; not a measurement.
{"formula": "ScTiSb", "space_group": "I4/mmm", "property": "relaxed structure and formation energy", "method": {"name": "r²SCAN", "program": "dft", "known_error": "On compounds other than oxides and halides in our tests, it missed measured formation enthalpies by 0.06 eV per atom and volumes by 1.6% on average. Its competing phases and elements may have used any of our builds. Put on one zero, their energies agreed within 0.13 meV per atom in nine of ten, but about one magnetic run in fifty ended in another state."}, "notes": ["A learned potential took the relaxation's first steps, and DFT finished it. No distortion of lower symmetry was looked for, except any that an order of spins or orbitals brings, so the crystal may be unstable against one.", "The values with spin–orbit coupling rest on a further run, with no atom moved and the spins started along c. All the others leave it out.", "The hull is built from a list of measured and predicted phases of these elements, in the same method. Most of those were relaxed by a learned potential and then loosely by DFT, which in a few left the potential's cell as it was.", "In our tests the cohesive energies of 22 transition metals missed by 0.4 eV per atom on average, and a compound carries its elements' errors in proportion.", "The states at the Fermi level are averaged over about 0.1 eV.", "r²SCAN can give a metal moments that are too large, or that the real one lacks, and can choose the wrong order."], "caution": "Some of these results are doubtful; see the notes after them.", "structure": {"cell": {"a": 4.086, "c": 15.28}, "sites": [["Sc", "4e", 0, 0, 0.1715], ["Ti", "4c", 0, 0.5, 0], ["Sb", "4e", 0, 0, 0.365]], "relaxed_in": "r²SCAN", "before_relaxation": {"source": "a calculated one from the Open Quantum Materials Database", "space_group": "I4/mmm", "cell": {"a": 4.03, "c": 15.404}, "sites": [["Sc", "4e", 0, 0, 0.1739], ["Ti", "4c", 0, 0.5, 0], ["Sb", "4e", 0, 0, 0.3665]]}}, "values": {"formation_energy_eV_per_atom": -0.804, "energy_above_hull_meV_per_atom": 10, "cohesive_energy_eV_per_atom": 4.56, "band_gap_eV": 0.0, "states_at_fermi_level_per_eV_per_atom": 0.67, "unenhanced_sommerfeld_coefficient_mJ_per_K2_per_mol_of_atoms": 1.59, "density_g_per_cm3": 5.59, "volume_Å3_per_atom": 21.26, "magnetic_order": "antiferromagnetic", "kind_of_order_is_decided_in_this_method": true, "net_moment_μB_per_formula_unit": 0.0, "formation_energy_with_spin_orbit_eV_per_atom": -0.803, "band_gap_with_spin_orbit_eV": 0.0, "states_at_fermi_level_with_spin_orbit_per_eV_per_atom": 0.67, "dimensions_of_bonding": 3, "is_polar": false, "nearest_neighbours_Å": {"Ti–Ti": 2.89, "Ti–Sb": 2.9, "Sc–Sb": 2.94}, "neighbours": {"Sc": "5 Sb (4 at 2.94 and 1 at 2.96 Å) and 4 Ti at 3.32 Å", "Ti": "4 Ti at 2.89 Å, 4 Sb at 2.90 Å and 4 Sc at 3.32 Å [cuboctahedron]", "Sb": "4 Ti at 2.90 Å and 5 Sc (4 at 2.94 and 1 at 2.96 Å)"}, "shortest_distances_of_other_pairs_Å": {"Sc–Sc": 3.76}, "lowest_mixture_of_other_formulas": [{"formula": "ScTi2Sb", "space_group": "Cmcm", "share_of_atoms": 0.667, "formation_energy_eV_per_atom": -0.636, "structure_is_by_analogy": true}, {"formula": "ScSb", "space_group": "Fm-3m", "share_of_atoms": 0.333, "formation_energy_eV_per_atom": -1.121, "structure_is_from": "the Materials Project"}], "energy_above_that_mixture_meV_per_atom": -6}, "notes_on_the_results": {"notes": ["The formation energy is relative to hcp Sc (ferromagnetic in r²SCAN, unlike the real metal; the moments lower that metal by about 40 meV per Sc atom), ω-Ti (lower in r²SCAN than its usual form) and rhombohedral Sb.", "The crystal lies 10 meV per atom above another structure of this formula, one from Alexandria in space group P4/nmm. That structure has a formation energy of −0.815 eV per atom and 21.0 Å³ per atom, and is listed with 6 atoms in its primitive cell. On its own mesh of k-points, that structure's gap is zero in r²SCAN (a full calculation may find another magnetic order, and a gap that differs by about 1 eV).", "In its magnetic order, a distortion strains the crystal by up to 0.3%, which is averaged out in the structure that is given."]}, "run_times": {"relaxation_and_ground_state": ["The learned potential PET-MAD, first guess at the structure, which DFT may not use (6 atoms): 13 s on 4 vCPUs (AMD EPYC).", "r²SCAN single point, 11 runs: from 6 s (6 atoms, 243 k-points, light settings) to 20 s (12 atoms, 144 k-points, spin-polarised, light settings) on 4 vCPUs (AMD EPYC), summing to 2.4 min.", "r²SCAN single point, 6 runs (spin-polarised): from 16 s (24 atoms, 72 k-points, light settings) to 1.8 min (24 atoms, 200 k-points) on 16 vCPUs, summing to 4.0 min.", "r²SCAN relaxation, 3 runs (spin-polarised): from 20 s (6 atoms, 400 k-points, 4 steps) to 70 s (24 atoms, 100 k-points, 5 steps) on 16 vCPUs, summing to 1.9 min.", "r²SCAN single point (12 atoms, 144 k-points, spin-polarised, light settings): 56 s on 4 vCPUs (AMD EPYC).", "r²SCAN single point with band energies (12 atoms, 400 k-points, bands at 168 k-points, spin-polarised): 52 s on 16 vCPUs (Intel Xeon).", "r²SCAN single point with density of states (12 atoms, 72 k-points, 576-point k-mesh for the density of states, spin-polarised): 22 s on 16 vCPUs (AMD EPYC).", "r²SCAN+SOC single point with density of states (12 atoms, 72 k-points, 576-point k-mesh for the density of states): 55 s on 16 vCPUs (AMD EPYC).", "Together these used 2.4 vCPU-hours."]}}